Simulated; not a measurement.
{"formula": "Na5ErMo4O16", "space_group": "I4_1/a", "property": "lattice thermal conductivity", "of": {"temperature_K": 600}, "method": {"name": "the phonons' Boltzmann equation with three-phonon, four-phonon and isotope scattering, and wave-like tunnelling between branches, on forces from r²SCAN", "program": "Our DFT code, phono3py 4.13 and FourPhonon 1.3, with our own scripts for the force constants", "known_error": "In our tests near 300 K, some in PBEsol, crystals that were too anharmonic for this method or had imaginary modes came out at 0.3 to 4 times the measured value."}, "notes": ["The crystal is taken as perfectly ordered, and any mixing of its elements on one kind of site, as in a solid solution, would usually lower the conductivity, and greatly if their masses differ widely.", "An element's sites are numbered in the order in which the structure lists them.", "Wavevectors q are in the reciprocal axes of the conventional cell.", "Our tests of these vibrations against measurement had no crystal with a partly filled 4f shell in the core.", "The remaining notes are on the crystal's structure and ground state.", "Er is calculated as trivalent, with its 4f electrons held in the core, so their moment and levels are left out. Its PAW file is pslibrary's, regenerated with an added f projector that was set by agreement with VASP.", "The gap in r²SCAN is usually too narrow, but the 4f levels that are left out, above all Pr's and Tb's, can really lie inside a wide gap, and make the real one narrower still."], "caution": "Some of these results are doubtful; see the notes after them.", "structure": {"origin_choice": 2, "cell": {"a": 11.342, "c": 11.294}, "sites": [["Na", "4a", 0, 0.25, 0.125], ["Na", "16f", 0.12, 0.0455, 0.8444], ["Er", "4b", 0, 0.25, 0.625], ["Mo", "16f", 0.0927, 0.0678, 0.364], ["O", "16f", 0.0309, 0.3977, 0.2755], ["O", "16f", 0.061, 0.3621, 0.7875], ["O", "16f", 0.0817, 0.428, 0.5607], ["O", "16f", 0.1802, 0.4654, 0.9791]], "relaxed_in": "r²SCAN", "starting_structure": "a calculated one from the Materials Project"}, "values": {"conductivity_W_per_m_K": null}, "ground_state": {"method": "r²SCAN", "program": "our DFT code", "energy_above_hull_meV_per_atom": 0, "magnetic_order_without_4f_moments": "none"}, "notes_on_the_results": {"notes": ["The conductivity isn't settled, since at 600 K the calculated widths of its phonons are on average 8.3% of their frequencies, and we trust this perturbation theory only up to 8%. The fitted force constants give no imaginary phonon.", "The solution itself came to 1.06 W/(m K), as a mean over directions. That and the figures below may be far off, and count as no values. In our tests, crystals that were too anharmonic mostly came out at 0.4 to 0.9 times their measured conductivities, but CuI at 4 times. The force constants were fitted to the forces in 36 randomly displaced supercells, with Born charges found by perturbation theory in our DFT code with r²SCAN.", "By direction, the solution came to 1.06 W/(m K) in the plane of a and b, and 1.07 along c.", "The heat capacity is 2.72 MJ/(m³ K). In displacements as large as classical thermal motion's, the cubic forces are 22% of the harmonic ones. The strongest bonds set that figure, which says little of a loosely held atom. Over all the modes, most of which carry little heat, the phonons' widths are on average 8.3% of their frequencies. Four-phonon collisions make 17% of the scattering of those that carry the heat.", "Half of the heat is carried by phonons below 38 cm⁻¹, and nine tenths below 213, in a spectrum that reaches 950 and whose widest gap runs from 427 to 752. Half is carried by free paths of over 8.3 nm, in modes that hold 0.34% of the heat capacity. Half is carried by phonons that are faster than 2.2 km/s, and half by those that live longer than 3.5 ps. These medians follow whichever modes still carry the heat, so more scattering can raise them.", "By frequency, in steps of 100 cm⁻¹ from zero, the shares of the heat are 83, 6, 2, 1, 0, 0, 0, 1 and 5%. By branch, counted from the lowest at each wavevector, the first 6 carry 24, 23, 26, 2, 2 and 1%, and the other 150 together 22%.", "These are the 8 modes with the largest shares of the heat on this mesh of 250 wavevectors, each with its number of equivalent wavevectors, its frequency, speed and lifetime, and their joint share: branch 3 at q = (1/5, 0, 0), ×4, 28 cm⁻¹, 4.6 km/s, 8.8 ps, 6.7%; branch 3 at q = (1/5, 0, 1/5), ×8, 38 cm⁻¹, 4.3 km/s, 3.9 ps, 4.5%; branch 2 at q = (1/5, 1/5, 0), ×4, 21 cm⁻¹, 3.0 km/s, 14 ps, 3.7%; branch 1 at q = (1/5, 0, 0), ×4, 14 cm⁻¹, 2.9 km/s, 12 ps, 3.6%; branch 1 at q = (1/5, 0, 1/5), ×8, 19 cm⁻¹, 2.2 km/s, 11 ps, 3.3%; branch 3 at q = (0, 0, 1/5), ×2, 27 cm⁻¹, 4.3 km/s, 9.0 ps, 3.1%; branch 2 at q = (1/5, 0, 0), ×4, 14 cm⁻¹, 2.3 km/s, 15 ps, 3.0%; branch 2 at q = (1/5, 0, 1/5), ×8, 21 cm⁻¹, 2.5 km/s, 6.5 ps, 2.5%. The modes nearest Γ also stand for the longer waves that the mesh misses, so their shares, and those of the lowest frequencies, depend on the mesh. The four-phonon rates are sampled at random, so the lifetime and share of a mode that is scattered mostly that way can be far off.", "It would be 11% higher without four-phonon scattering, the same with one isotope of each element, and the same by relaxation times. Tunnelling between modes gives 56% of it, or 0.60 W/(m K), which is left out of the shares of the heat above. Our own correction for the longest sound waves, which phono3py's mesh samples poorly, gives 7% of the conductivity. In grains of 100 nm, whose walls scatter every phonon, it is 1.00 W/(m K), or 94% as much. That includes 0.60 W/(m K) of tunnelling, which was calculated again with the walls' scattering added to the modes' widths. Of the heat in those grains, tunnelling aside, half is carried below 40 cm⁻¹ and nine tenths below 255, and the lowest three branches carry 69%. With tunnelling, the conductivity within such a grain is 0.99 W/(m K) along a, 0.99 along b and 1.02 along c. Tunnelling isn't calculated again for the mean values without four-phonon scattering and with one isotope of each element, but is held at 0.60 W/(m K).", "By the fitted force constants, the lowest optical mode at Γ is 67 cm⁻¹, with 35% of its kinetic energy on Mo, 32% on O (13% on O4) and 27% on Er; and the lowest mode of the waves that double the cell, at q = (1/2, 0, 1/2), is 39 cm⁻¹, with 41% of its kinetic energy on Mo, 28% on O, 21% on Er and 11% on Na. Under 40 cm⁻¹ the fit can be off by tens of cm⁻¹, and can hide a weak instability. A mode can be low because its atoms are heavy, so these shares needn't show which atom is held most loosely.", "At 600 K its phonons are strongly damped. Heat then also shifts their frequencies, which is left out, and can change the value by a third or more. The 4f levels of Er, which scatter phonons and hold heat in a real crystal, are left out.", "A separate calculation of its harmonic spectrum, by frozen waves, found no imaginary mode at its own wavevectors."]}, "run_times": {"this_property": ["Drawing of randomly displaced supercells: 4 s on 4 vCPUs (AMD EPYC).", "Our DFT code, r²SCAN single point, 40 runs: from 25 s (156 atoms, 4 k-points) to 3.0 min (260 atoms, 4 k-points) on 16 vCPUs, summing to 53 min.", "Our DFT code, r²SCAN DFPT permittivity and Born charges with their ground state (52 atoms, 16 k-points): 5.8 min on 16 vCPUs (AMD EPYC).", "phono3py and FourPhonon, phonon Boltzmann transport with three-phonon scattering and randomly sampled four-phonon processes, after a fit of force constants to given forces (52 atoms, 250 three-phonon q-points): 21 min on 16 vCPUs (AMD EPYC).", "Together these used 21 vCPU-hours."]}}